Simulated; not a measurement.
{"formula": "NdTe", "space_group": "Fm-3m", "property": "relaxed structure and formation energy", "method": {"name": "r²SCAN+rVV10", "program": "our DFT code", "known_error": "On compounds with a large volume per atom in our tests, it missed measured formation enthalpies by 0.06 eV per atom and volumes by 1.7% on average. Its competing phases and elements may have used any of our builds. Put on one zero, their energies agreed within 0.13 meV per atom in nine of ten, but about one magnetic run in fifty ended in another state."}, "notes": ["A learned potential took the relaxation's first steps, and DFT finished it. No distortion of lower symmetry was looked for, except any that an order of spins or orbitals brings, so the crystal may be unstable against one.", "The values with spin–orbit coupling rest on a further run, with no atom moved. All the others leave it out. In our tests on six compounds, our DFT code and VASP differed by 0.01 eV per atom on average in the coupling's effect on the formation energy. The coupling's change in the states at the Fermi level is from a coarse mesh of k-points, which in our tests left it up to 0.06 per eV per atom off.", "The hull is built from a list of measured and predicted phases of these elements, in the same method. Most of those were relaxed by a learned potential and then loosely by DFT, which in a few left the potential's cell as it was.", "The states at the Fermi level are averaged over about 0.1 eV.", "The formation energy is relative to double hcp Nd and trigonal Te.", "Nd is calculated as trivalent, with its 4f electrons held in the core, so their moment and levels are left out. Its PAW file is pslibrary's, regenerated with an added f projector that was set by agreement with VASP.", "Holding 4f in the core leaves false steps in formation energy from one lanthanide to the next. The energy above the hull mostly cancels these steps. A frozen 4f shell overstates the lanthanides' contraction.", "Its values with spin–orbit coupling are our DFT code's without it, plus the changes that VASP finds in r²SCAN, since our DFT code can't add it with our PAW files that hold 4f electrons in the core."], "values": {"formation_energy_eV_per_atom": -1.689, "energy_above_hull_meV_per_atom": 0, "band_gap_eV": 0.0, "states_at_fermi_level_per_eV_per_atom": 0.55, "unenhanced_sommerfeld_coefficient_mJ_per_K2_per_mol_of_atoms": 1.29, "density_g_per_cm3": 7.13, "volume_Å3_per_atom": 31.67, "magnetic_order_without_4f_moments": "none", "formation_energy_with_spin_orbit_eV_per_atom": -1.673, "band_gap_with_spin_orbit_eV": 0.0, "states_at_fermi_level_with_spin_orbit_per_eV_per_atom": 0.55, "dimensions_of_bonding": 3, "is_polar": false, "nearest_neighbours_Å": {"Nd–Te": 3.16}, "neighbours": {"Nd": "6 Te at 3.16 Å [NdTe₆ octahedron]", "Te": "6 Nd at 3.16 Å"}, "lowest_mixture_of_other_formulas": [{"formula": "Nd5Te6", "space_group": "C2/m", "share_of_atoms": 0.611, "formation_energy_eV_per_atom": -1.739, "structure_is_from": "Alexandria"}, {"formula": "Nd4Te3", "space_group": "I-43d", "share_of_atoms": 0.389, "formation_energy_eV_per_atom": -1.448, "structure_is_from": "Alexandria"}], "energy_above_that_mixture_meV_per_atom": -63}, "measured": ["Measured at an unlisted temperature: a = 6.282 Å (Inorganic Materials (USSR) 2, 66, 1966; COD 1538164). The relaxed volume is 2.2% larger.", "The measured magnetic order is antiferromagnetic, in an fcc type-II pattern, at 4.2 K, by neutron diffraction (Schobinger-Papamantellos et al., Journal of Physics C Solid State Physics, 1974). The calculation holds the 4f electrons of Nd in the core, and so leaves out their moments.", "A real order can be non-collinear, or repeat over a longer distance than any of the few arrangements that are calculated.", "Measured: density 7.4 g/cm³ (cubic, theoretical density).", "Measured: formation enthalpy -72 kcal/mol, or -1.56 eV/atom (298 K).", "Measured: formation enthalpy -72 kcal/mol (298 K).", "Measured: volume 30.50 Å³/atom (diffraction).", "Measured: volume 30.99 Å³/atom (diffraction)."], "structure": {"cell": {"a": 6.328}, "sites": [["Nd", "4a", 0, 0, 0], ["Te", "4b", 0.5, 0.5, 0.5]], "relaxed_in": "r²SCAN+rVV10", "before_relaxation": {"source": "a measured one from the Crystallography Open Database", "space_group": "Fm-3m", "cell": {"a": 6.282}, "sites": [["Nd", "4a", 0, 0, 0], ["Te", "4b", 0.5, 0.5, 0.5]]}}, "notes_on_the_results": {"notes": ["Through its 6 Te, Nd shares edges with 12 Nd, and corners with 6 Nd (Nd–Te–Nd 180°).", "Only estimates put some other structures of this formula higher, so one may still be lower. They rest partly on a stored DFT result in VASP's r²SCAN+rVV10, shifted by a fit to the scale of our DFT code's r²SCAN+rVV10, and partly on a structure that a learned potential relaxed, and DFT didn't. The nearest are in space groups P-6m2 and P6_3/mmc, and are estimated to lie about 30 and 35 meV per atom higher.", "The relaxed crystal is itself among the listed phases, one from the Materials Project, and the Materials Project or the COD lists a sample in its space group.", "No lower state came from starting with parallel spins. The first, coarse run had moments, which died in the relaxation."]}, "run_times": {"relaxation_and_ground_state": ["Our DFT code, r²SCAN+rVV10 single point, 4 runs (2 atoms): from 4 s (1,024 k-points, light settings) to 6 s (1,024 k-points, spin-polarised, light settings) on 4 vCPUs (AMD EPYC), summing to 21 s.", "Our DFT code, r²SCAN+rVV10 relaxation, 3 runs (2 atoms, 4 steps): from 8 s (11×11×11 k-mesh, spin-polarised) to 9 s (15×15×15 k-mesh) on 4 vCPUs (AMD EPYC), summing to 26 s.", "Our DFT code, r²SCAN+rVV10 single point with band energies (2 atoms, 9×9×9 k-mesh, bands at 132 k-points): 5 s on 4 vCPUs (AMD EPYC)."]}}